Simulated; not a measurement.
{"formula": "C5H5CuN3O6", "space_group": "C2/c", "property": "refractive index and optical absorption", "method": {"name": "r²SCAN+rVV10 by independent particles, moved to HSE06's gap, without excitons, local fields, phonons or spin–orbit coupling", "program": "dft", "known_error": "We have no test on magnets, and in our tests on 54 other crystals with direct gaps over 1.2 eV, it missed the refractive index measured below the gap by 3% on average."}, "notes": ["The onsets share the error of HSE06's gap. In our tests on nine magnetic oxides of copper, HSE06's gap was always wider than the measured one, by 1.4 eV on average.", "Coordinates of k are in the reciprocal axes of the conventional cell.", "The remaining notes are on the crystal's structure and ground state.", "Without a U, the gap in r²SCAN+rVV10 of a compound with moments on an open d shell can be several times too narrow.", "r²SCAN+rVV10 can choose the wrong magnetic order, or give one to a crystal that really has none."], "caution": "Some of these results are doubtful; see the notes after them.", "values": {"refractive_index_at_long_wavelengths": 1.71, "electronic_permittivity": 2.94, "refractive_index_at_589_nm": 1.75, "refractive_index_at_589_nm_by_polarisation": {"nearly perpendicular to the bc plane": 1.62, "at 3° from c": 1.78, "along b": 1.84}, "birefringence_at_long_wavelengths": 0.202, "birefringence_at_589_nm": 0.221, "abbe_number": 27, "onset_of_direct_absorption_at_1_per_μm_eV": 3.74, "onset_above_band_gap_eV": 0.0, "onset_of_direct_absorption_at_10_per_μm_eV": 4.76, "direct_absorption_at_589_nm_per_μm": 0, "efficiency_of_an_ideal_solar_cell_0.5_μm_thick_by_direct_absorption_percent": 0.3}, "structure": {"cell": {"a": 20.309, "b": 6.21, "c": 13.231, "beta": 100.37}, "sites": [["Cu", "8f", 0.1367, 0.0649, 0.1525], ["C", "8f", 0.1062, 0.1977, 0.933], ["C", "8f", 0.1074, 0.1623, 0.8298], ["C", "8f", 0.1513, 0.138, 0.4713], ["C", "8f", 0.1517, 0.1756, 0.3683], ["C", "8f", 0.1794, 0.291, 0.5559], ["O", "8f", 0.0068, 0.1129, 0.1262], ["O", "8f", 0.013, 0.4559, 0.3649], ["O", "8f", 0.0892, 0.3427, 0.15], ["O", "8f", 0.1746, 0.2255, 0.6462], ["O", "8f", 0.2058, 0.4605, 0.5353], ["O", "8f", 0.2355, 0.2137, 0.1734], ["N", "8f", 0.0253, 0.3027, 0.1367], ["N", "8f", 0.1288, 0.0482, 0.0022], ["N", "8f", 0.1307, 0.0231, 0.2988], ["H", "8f", 0.0876, 0.3463, 0.9595], ["H", "8f", 0.0901, 0.2833, 0.772], ["H", "8f", 0.1703, 0.3257, 0.3424], ["H", "8f", 0.231, 0.3468, 0.1326], ["H", "8f", 0.2346, 0.2607, 0.7614]], "relaxed_in": "r²SCAN+rVV10", "starting_structure": "a measured one from the Crystallography Open Database"}, "ground_state": {"method": "r²SCAN+rVV10", "program": "dft", "energy_above_hull_meV_per_atom": 372, "magnetic_order": "antiferromagnetic", "kind_of_order_is_decided_in_this_method": false}, "notes_on_the_results": {"notes": ["Every transition is moved up by 1.98 eV, which makes the least direct gap 3.74 eV, as in HSE06. That is also its band gap.", "The transition across r²SCAN+rVV10's least direct gap, at the zone-boundary point k = (1, 0, 0), is forbidden or nearly so: its Kane energy 2|p|²/m is under 0.01 eV. The first transition at that point whose mean Kane energy is 1 eV or more lies 2.57 eV higher.", "Some polarisation reaches 1 per μm at 3.74 eV, and each has done so by 3.84 eV. But they don't all reach it at once until 4.07 eV.", "Up to 11 eV, the mean ε₂, smoothed by 0.1 eV, has 6 peaks, of which the lowest in energy and the most prominent are 0.27 at 4.3 eV, 2.8 at 6.4 eV, 3.1 at 7.5 eV and 1.9 at 9.3 eV.", "The shift exceeds the gap that it corrects, so the strength of the absorption near the edge is uncertain. Where that absorption is strong, the index is uncertain too, even at long wavelengths. In a magnet one shift for all transitions is crude, and those within an ion's own shell, which colour many such crystals, are missing. Local fields would lower the index and the absorption most for light polarised perpendicular to its chains.", "The remaining notes are on the crystal's structure and ground state.", "Its volume ends 6% smaller than in the measured structure from which it began. The calculation leaves out thermal and zero-point expansion.", "The magnetic order is undecided, since the lowest states are too close to rank with confidence."]}, "run_times": {"this_property": ["HSE06 single point with band energies (80 atoms, 12 k-points, bands at 4 k-points, spin-polarised): 2.3 min on 32 vCPUs (AMD EPYC).", "r²SCAN+rVV10 single point with independent-particle optics (80 atoms, 60 k-points, 386 bands, k·p interpolation between the k-points, spin-polarised): 5.0 min on 16 vCPUs (AMD EPYC).", "r²SCAN+rVV10 single point with independent-particle optics (80 atoms, 60 k-points, 1 k-point for the optics, 104 empty bands, spin-polarised): 5.5 min on 16 vCPUs (AMD EPYC).", "Together these used 4.0 vCPU-hours."]}}